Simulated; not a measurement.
{"formula": "CaLa3Ir", "space_group": "P-1", "property": "Bader charges", "method": {"name": "r²SCAN, with Bader's analysis of the density", "program": "our DFT code", "known_error": "In our tests on over 100 crystals, our DFT code's and VASP's mean charges of an element differed by 0.01 e in the median, and by about 0.3 e at most, in perchlorates, where our DFT code's match a calculation with all the electrons."}, "notes": ["Sites are numbered by element in the order of the structure's list, and are given only where an element's atoms differ by 0.05 e or more.", "A Bader charge is not an oxidation state: in a salt it's usually smaller, and in an alloy it also counts how the atoms share the space.", "Our own script averages the atoms' charges, and gives any maximum of the density on a bond between two like atoms of a non-metal or metalloid to those atoms.", "The values leave out spin–orbit coupling.", "The remaining notes are on the crystal's structure and ground state.", "r²SCAN can give a metal moments that are too large, or that the real one lacks, and can choose the wrong order."], "caution": "Some of these results are doubtful; see the notes after them.", "structure": {"cell": {"a": 6.979, "b": 7.091, "c": 7.998, "alpha": 87.14, "beta": 70.24, "gamma": 79.06}, "sites": [["Ca", "2i", 0.251, 0.1185, 0.179], ["La", "2i", 0.2448, 0.6154, 0.9621], ["La", "2i", 0.2525, 0.6231, 0.4499], ["La", "2i", 0.2617, 0.1139, 0.6834], ["Ir", "2i", 0.5022, 0.2585, 0.3545]], "relaxed_in": "r²SCAN", "starting_structure": "a calculated one from the Open Quantum Materials Database"}, "values": {"mean_charges_e": null}, "ground_state": {"method": "r²SCAN", "program": "our DFT code", "energy_above_hull_meV_per_atom": 32, "magnetic_order": "ferromagnetic"}, "notes_on_the_results": {"notes": ["A run for this analysis departs from the ground state's: a moment differs by 0.46 μB. So one of the two isn't converged, or they are in different states. For that reason its figures, which follow, don't count as the crystal's values.", "Bader charges, in e, as each element's mean: Ca +1.11, La +0.43 and Ir −2.40.", "Where an element's atoms differ, their charges by site are: La1 +0.02, La2 +0.71 and La3 +0.56.", "The atoms' regions have mean volumes, in Å³, of: Ca 20.8, La 41.0 and Ir 39.1."]}, "run_times": {"this_property": ["Our DFT code, r²SCAN single point with Bader charges, 2 runs (10 atoms, 280 k-points, spin-polarised): 3.0 to 11 min each on 16 vCPUs."]}}